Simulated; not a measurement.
{"molecule": "PMe2(NCO)", "what": "The cross section and rate for the ionisation of (isocyanato)dimethylphosphine by electrons, with its polarisability, in the gas", "formula": "C3H6NOP", "ligands": {"Me": "methyl", "NCO": "isocyanato"}, "about": "Each species is calculated as one molecule in vacuum, in its lowest form found. Molecules are chosen to fill series, and some have never been made.", "series": ["The ions of MMe2(NCO), in the gas", "The ions of P(NCO)X2, in the gas", "The ions of PMe2X, in the gas", "The ions of PMe₃₋ₙ(NCO)ₙ, in the gas"], "method": {"structure": "The lowest form found of the neutral, a singlet, from starts that the learned potential OrbMol-v2 proposed. It was relaxed in ωB97X-D3(BJ), in PySCF.", "cross_section": "The binary-encounter-Bethe (BEB) model of Kim and Rudd (Phys. Rev. A 50, 3954), a formula with no fitted constant, on the binding and kinetic energies of Hartree–Fock orbitals from PySCF 2.15.1. Those are in def2-TZVP. The level with the largest share (97%) of the orbital that ωB97X-D3(BJ)'s ion lacks is moved to ωB97M-V's vertical ionisation energy, as is any that lies above that, and the others keep Hartree–Fock's energies, which are often too deep. The rates depend strongly on those levels, so they're rougher than the peak. It's the total over all the ions that a collision gives, but leaves out excitation followed by autoionisation. Orbitals of like energies are listed together. Atoms beyond Ne have that basis uncontracted, and SBKJC core potentials, after Huo and Kim (Chem. Phys. Lett. 319, 576). Ionisation from those cores is left out.", "on_G₀W₀'s_levels": "The same sum, on ωB97X-D3(BJ)'s orbitals in that basis, with their binding energies from PySCF's G₀W₀ (density-fitted, by analytic continuation), and with no level moved. Each estimates a band of the photoelectron spectrum, without spin–orbit coupling, though beyond about 20 eV a real band often breaks up into satellites. Levels that DFT puts deeper than 40 eV only keep DFT's energies, and are marked so. A level's make-up is Löwdin's, in the free atoms' orbitals.", "dipole_and_polarisability": "ωB97M-V without its VV10 term, in PySCF, with all electrons in x2c-TZVPPall and diffuse functions. The polarisability is the electronic part alone, from the dipole in small static fields."}, "checks_against_measurements": ["On 13 measured peak cross sections of main-group molecules (etchants, CO2 and halides of Si, Ga, Ge and Sn), BEB on Hartree–Fock's levels is off by a mean of 1.54 Å² (20.6%), and it misses the limits that were set beforehand (20% in values, 50% in their differences, and 85% of those with the right sign). Its mean signed error is -9.8%, and its largest is 3.71 Å². Its differences between related molecules are 38% off, and 10 of the 11 that are clearly not zero have the right sign. On those 13, BEB on G₀W₀'s levels is off by 22.7%, and misses the limits too. On 7 more (alcohols, oxides of nitrogen and C2H2), which are too few to judge, the two are off by 12.5% and 20.6%, or 16.1% and 19.5% with a rough value for SiMe4.", "The rates, and the cross sections away from the peak, aren't checked.", "On 240 measured photoelectron bands up to 20 eV, of 50 small closed-shell molecules with no metal (matched in order), G₀W₀ is off by a mean of 0.24 eV (1.6%) and at most 1.0 eV, which passes the limit of 3% that was set beforehand. On 58 measured first bands of closed shells, many with heavy atoms, G₀W₀ is off by a mean of 0.15 eV (1.3%) and at most 0.5 eV, which passes the limit of 3% that was set beforehand. Radicals' aren't checked.", "On 16 measured polarisabilities (of hydrides, halides, three metallocenes and OsO4), ωB97M-V is off by a mean of 0.31 Å³ (3.6%), which passes the limit of 6% that was set beforehand, as do its trends. It had no case like this one, so this counts as unchecked."], "vertical_ionisation_energy_eV": {"ωB97M-V": 8.93, "PBE0-D3(BJ)": 8.76, "r²SCAN-D4": 8.64, "B2GP-PLYP-D3(BJ)": 8.87, "CCSD(T)": 9.01}, "Hartree–Fock_orbitals_[binding_eV,kinetic_eV,electrons]": [[9.4, 26.2, 2, "moved to the ionisation energy"], [11.7, 45.9, 2], [13.2, 45.8, 2], [13.6, 33.7, 2], [15.3, 31.7, 2], [15.5, 27.4, 4], [16.4, 25.8, 2], [17.5, 31.9, 2], [17.7, 42.9, 4], [19.8, 68.2, 2], [22.8, 38.5, 2], [25.9, 33.8, 2], [27.9, 28.1, 2], [34.3, 56.9, 2], [39.8, 75.0, 2], [307.2, 435.9, 6], [424.0, 601.7, 2], [560.7, 794.4, 2]], "BEB_cross_section_Å²": {"10 eV": 0.211, "12 eV": 0.631, "15 eV": 1.53, "20 eV": 4.01, "30 eV": 8.17, "50 eV": 11.8, "70 eV": 12.8, "100 eV": 12.6, "200 eV": 10.2, "500 eV": 6.04, "1000 eV": 3.68}, "its_peak": {"eV": 78, "Å²": 12.8}, "BEB_rate_coefficient_for_Maxwellian_electrons_m³_per_s": {"kT = 2 eV": {"value": 3.3e-16, "with_the_methods'_highest_and_lowest_ionisation_energies": [3.2e-16, 3.9e-16]}, "kT = 3 eV": {"value": 2.4e-15, "with_the_methods'_highest_and_lowest_ionisation_energies": [2.4e-15, 2.7e-15]}, "kT = 5 eV": {"value": 1.5e-14, "with_the_methods'_highest_and_lowest_ionisation_energies": [1.5e-14, 1.6e-14]}, "kT = 10 eV": {"value": 8.2e-14, "with_the_methods'_highest_and_lowest_ionisation_energies": [8.1e-14, 8.4e-14]}}, "on_G₀W₀'s_levels": {"G₀W₀_levels_[binding_eV,kinetic_eV,electrons,make-up]": [[9.1, 29.0, 2, "50% P 3p"], [10.8, 50.1, 2, "44% N 2p, 29% O 2p"], [12.2, 47.0, 2, "40% N 2p, 33% O 2p"], [12.8, 33.3, 2, "47% C 2p"], [14.3, 34.0, 2, "47% C 2p, 28% H 1s"], [14.6, 28.2, 4, "56% C 2p, 32% H 1s"], [15.3, 27.0, 2, "57% C 2p, 29% H 1s"], [16.0, 42.8, 4, "39% C 2p, 34% O 2p"], [16.1, 31.5, 2, "38% C 2p"], [17.3, 67.9, 2, "61% O 2p, 20% O 2s"], [20.3, 37.4, 2, "34% N 2p"], [22.9, 34.6, 2, "52% C 2s, 36% H 1s"], [24.4, 28.4, 2, "39% C 2s, 22% H 1s"], [29.1, 57.6, 2, "46% N 2s, 26% C 2p"], [33.8, 76.1, 2, "55% O 2s"], [280.9, 435.4, 6, "99% C 1s", "DFT's"], [392.6, 601.2, 2, "100% N 1s", "DFT's"], [524.1, 793.7, 2, "100% O 1s", "DFT's"]], "BEB_cross_section_Å²": {"10 eV": 0.154, "12 eV": 0.606, "15 eV": 1.75, "20 eV": 4.83, "30 eV": 9.49, "50 eV": 13.4, "70 eV": 14.3, "100 eV": 14.1, "200 eV": 11.2, "500 eV": 6.64, "1000 eV": 4.03}, "its_peak": {"eV": 76, "Å²": 14.4}, "BEB_rate_coefficient_for_Maxwellian_electrons_m³_per_s": {"kT = 2 eV": 3.4e-16, "kT = 3 eV": 2.7e-15, "kT = 5 eV": 1.8e-14, "kT = 10 eV": 9.5e-14}, "agreement": "Its first level, at 9.12 eV, is 2% above ωB97M-V's vertical ionisation energy. Its peak is 12% above that on Hartree–Fock's levels, and its rate at kT = 3 eV is 11% above theirs."}, "in_ωB97M-V": {"dipole_moment_D": 3.0, "mean_polarisability_Å³": 11.2}, "atoms_in_ωB97X-D3(BJ)_Å": "P 0.000 0.000 0.000; C 0.083 -0.860 -1.614; H 0.431 -1.884 -1.466; H 0.748 -0.348 -2.312; H -0.925 -0.901 -2.035; C -0.340 1.698 -0.596; H -0.277 2.398 0.238; H -1.360 1.727 -0.989; H 0.360 2.000 -1.378; O 3.320 -0.191 1.971; C 2.486 -0.032 1.170; N 1.694 0.164 0.289", "run_times": ["ωB97X-D3(BJ) relaxations of a neutral species, with its vibrations, and its single points in four functionals and with spin–orbit coupling, and its ions at that structure, its Hartree–Fock orbitals and its dipole in small fields, in PySCF (12 atoms): 855 s on 4 vCPUs (AMD EPYC).", "ωB97X-D3(BJ) single points of a neutral and its cation, with the neutral's Hartree–Fock orbitals and G0W0 levels, in PySCF (12 atoms): 82 s on 4 vCPUs (Intel Xeon)."]}